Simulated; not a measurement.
{"formula": "Na(O2)2", "space_group": "P4/mbm", "property": "magnetic ground state among collinear orders", "method": {"name": "r²SCAN", "program": "dft", "known_error": "On insulators without a U in our tests, it told rightly whether a magnet has a net moment or is an antiferromagnet in 124 of 135, missed measured ordered moments by 0.4 μB on average, and gave an order to 9 of 22 that really have none. Its competing phases and elements may have used any of our builds. Put on one zero, their energies agreed within 0.13 meV per atom in nine of ten, but about one magnetic run in fifty ended in another state."}, "notes": ["The moments are spins alone, and a site's is that within a sphere whose radius is about 0.4 of its atom's shortest bond.", "Where the moments lie on non-metals, the gap in r²SCAN can be far narrower than a hybrid functional's."], "caution": "Some of these results are doubtful; see the notes after them.", "values": {"magnetic_order": "antiferromagnetic", "kind_of_order_is_decided_in_this_method": true, "net_moment_μB_per_formula_unit": 0.0, "site_moments_μB": {"O": [0.44, -0.44, 0.41, -0.41]}, "list_of_orders": [{"order": "spins opposed in half of the O–O pairs at 2.82 Å, none at 2.84 Å and all at 3.38 Å", "energy_meV_per_magnetic_atom": -15.8}, {"order": "spins opposed in half of the O–O pairs at 2.82 Å, all at 2.84 Å and all at 3.38 Å", "energy_meV_per_magnetic_atom": -15.2}, {"order": "the ground state's order (spins opposed in 3/4 of the O–O pairs at 2.82 Å, all at 2.84 Å and half at 3.38 Å)", "energy_meV_per_magnetic_atom": -10.1}, {"order": "parallel spins", "energy_meV_per_magnetic_atom": 0}]}, "structure": {"cell": {"a": 5.586, "c": 4.098}, "sites": [["Na", "2a", 0, 0, 0], ["O", "8k", 0.2139, 0.7139, 0.3467]], "relaxed_in": "r²SCAN", "starting_structure": "a calculated one from the Alexandria database"}, "ground_state": {"method": "r²SCAN", "program": "dft", "energy_above_hull_meV_per_atom": 0}, "notes_on_the_results": {"notes": ["By their coarse meshes of k-points, the list's energies can be several meV off.", "Spins are parallel out to 1.26 Å, and opposed in 3/4 of the O–O pairs at 2.82 Å and in all at 2.84 Å.", "This is the lowest state found from 27 collinear starts. The list's distances and energies, per O, are from rougher runs with fewer k-points, on one structure close to the final one. With the two compared states relaxed and with the full k-points, this state lies 16.6 meV per O below parallel spins. The order that is lowest in the list ends 1.6 meV per O above this one. The list leaves out further states, from +2.4 up. In the list, the states at −15.8, −15.2 and 0 are metals.", "Parallel spins gain 99 meV per O over the state without moments, to which they first led, when they are relaxed from the opposed order's symmetrised structure and larger moments. That shifts atoms by up to 0.05 Å, and the gain includes any tilts or other moves that come with it. The comparison of the orders is with that state.", "In its magnetic order, a distortion strains the crystal by up to 1.8% and shifts atoms by up to 0.09 Å, which is averaged out in the structure that is given."]}}